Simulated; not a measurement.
{"formula": "BaAg3As2", "space_group": "C2/m", "property": "relaxed structure and formation energy", "method": {"name": "r²SCAN", "program": "dft", "known_error": "On compounds other than oxides and halides in our tests, it missed measured formation enthalpies by 0.06 eV per atom and volumes by 1.6% on average. Its competing phases and elements may have used any of our builds. Put on one zero, their energies agreed within 0.13 meV per atom in nine of ten, but about one magnetic run in fifty ended in another state."}, "notes": ["A learned potential took the relaxation's first steps, and DFT finished it. No distortion of lower symmetry was looked for, except any that an order of spins or orbitals brings, so the crystal may be unstable against one.", "The hull is built from a list of measured and predicted phases of these elements, in the same method. Most of those were relaxed by a learned potential and then loosely by DFT, which in a few left the potential's cell as it was.", "In our tests the cohesive energies of 22 transition metals missed by 0.4 eV per atom on average, and a compound carries its elements' errors in proportion.", "The states at the Fermi level are averaged over about 0.1 eV.", "A label such as Ag1 counts that element's sites, in the structure's order.", "The formation energy is relative to bcc Ba, fcc Ag and black As (not its usual form).", "Our list of phases has no other structure of this formula, so none was compared."], "values": {"formation_energy_eV_per_atom": -0.477, "energy_above_hull_meV_per_atom": 20, "cohesive_energy_eV_per_atom": 3.21, "band_gap_eV": 0.0, "states_at_fermi_level_per_eV_per_atom": 0.22, "unenhanced_sommerfeld_coefficient_mJ_per_K2_per_mol_of_atoms": 0.52, "density_g_per_cm3": 7.44, "volume_Å3_per_atom": 22.71, "magnetic_order": "none", "dimensions_of_bonding": 3, "is_polar": false, "nearest_neighbours_Å": {"As–As": 2.61, "Ag–As": 2.66, "Ba–As": 3.36}, "neighbours": {"Ba": "7 As at 3.36 to 3.46 Å", "Ag1": "3 As (1 at 2.66 and 2 at 2.72 Å) and 7 Ag at 2.89 to 3.15 Å", "Ag2": "4 As (1 at 2.67, 1 at 2.75 and 2 at 3.00 Å) and 5 Ag (1 at 2.85, 2 at 2.89 and 2 at 3.15 Å) [AgAs₄ tetrahedron, uneven bonds, angles 96 to 119°]", "Ag3": "3 As (1 at 2.69 and 2 at 2.73 Å) and 6 Ag at 2.85 to 3.15 Å", "As1": "6 Ag at 2.66 to 3.00 Å and 3 Ba (1 at 3.36 and 2 at 3.39 Å)", "As2": "1 As at 2.61 Å, 4 Ag (1 at 2.69, 2 at 2.72 and 1 at 2.75 Å) and 4 Ba (2 at 3.44 and 2 at 3.46 Å)"}, "shortest_distances_of_other_pairs_Å": {"Ba–Ag": 3.6}, "lowest_mixture_of_other_formulas": [{"formula": "Ag", "share_of_atoms": 0.417}, {"formula": "BaAs3", "space_group": "C2/m", "share_of_atoms": 0.333, "formation_energy_eV_per_atom": -0.78, "structure_is_from": "the Materials Project"}, {"formula": "BaAgAs", "space_group": "P6_3/mmc", "share_of_atoms": 0.25, "formation_energy_eV_per_atom": -0.946, "structure_is_from": "the Materials Project"}], "energy_above_that_mixture_meV_per_atom": 20}, "structure": {"cell": {"a": 16.711, "b": 4.468, "c": 8.042, "beta": 114.81}, "sites": [["Ba", "4i", 0.1468, 0, 0.0664], ["Ag", "4i", 0.0474, 0, 0.3858], ["Ag", "4i", 0.3106, 0, 0.5544], ["Ag", "4i", 0.4065, 0, 0.3329], ["As", "4i", 0.1929, 0, 0.6979], ["As", "4i", 0.4801, 0, 0.8249]], "relaxed_in": "r²SCAN", "before_relaxation": {"source": "a calculated one from the Alexandria database", "space_group": "C2/m", "cell": {"a": 16.904, "b": 4.497, "c": 8.103, "beta": 114.94}, "sites": [["Ba", "4i", 0.1471, 0, 0.0662], ["Ag", "4i", 0.0473, 0, 0.3844], ["Ag", "4i", 0.3113, 0, 0.5557], ["Ag", "4i", 0.4057, 0, 0.3303], ["As", "4i", 0.1935, 0, 0.6977], ["As", "4i", 0.4805, 0, 0.8247]]}}, "notes_on_the_results": {"notes": ["Through its 7 As, Ba shares faces with 3 Ba, edges with 4 Ba and 8 Ag, and corners with 18 Ag. Through its 3 As, Ag1 shares edges with 2 Ba and 2 Ag, and corners with 7 Ba and 7 Ag (Ag–As–Ag 69 to 110°). Through its 4 As, Ag2 shares edges with 3 Ba and 5 Ag, and corners with 7 Ba and 8 Ag (Ag–As–Ag 96 to 135°). Through its 3 As, Ag3 shares edges with 3 Ba and 1 Ag, and corners with 4 Ba and 11 Ag (Ag–As–Ag 69 to 135°).", "The relaxed crystal is itself among the listed phases, one from Alexandria.", "No lower state came from starting with parallel spins.", "Its electrons could fill whole bands, but these overlap the next by at least 0.93 eV."]}, "run_times": {"relaxation_and_ground_state": ["The learned potential PET-MAD, first guess at the structure, which DFT may not use (12 atoms): 11 s on 4 vCPUs (AMD EPYC).", "r²SCAN single point, 2 runs (12 atoms): 16 s (36 k-points, spin-polarised) and 16 s (135 k-points, light settings) on 4 vCPUs (AMD EPYC).", "r²SCAN single point, 3 runs (12 atoms): from 8 s (135 k-points, spin-polarised, light settings) to 16 s (384 k-points) on 16 vCPUs, summing to 37 s.", "r²SCAN relaxation (12 atoms, 144 k-points, 5 steps): 16 s on 16 vCPUs (AMD EPYC).", "r²SCAN single point with band energies (12 atoms, 200 k-points, bands at 239 k-points): 20 s on 16 vCPUs (AMD EPYC).", "Together these used 22 vCPU-minutes."]}}